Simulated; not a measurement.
{"what": "The passage of one Cs atom through monolayer 1H-WS₂ with no defect.", "series": ["Metals through monolayer 1H-WS₂ with no defect (the metal changes)", "Cs through openings in monolayer 1H-WS₂ (the opening changes)", "Cs through sheets with no defect (the sheet changes)"], "method": "Plane-wave PAW DFT in our DFT code, with a smooth cutoff about 330 eV, Gaussian smearing of 0.01 eV, a dipole correction and a search for lower electronic states at each minimum and top. Structures, and every value that names no other method, are from r²SCAN+rVV10 on Γ alone, at its own lattice constant. The values of HSE06+rVV10, rev-vdW-DF2, RPBE are single points at those structures, and not their own minima or saddles. HSE06's rVV10 has our DFT code's own fitted damping. RPBE has no dispersion. Each value under energies includes the change that r²SCAN+rVV10 gave on a Γ-centred 3×3 k-mesh. The periodic cell is neutral, with one guest, and the sheet free-standing, with no substrate, metal film or field. Energies are static, with no zero-point or thermal terms, and with collinear spin and no spin–orbit coupling.", "search": "The learned potential PET-MAD-S 1.6 proposed the structures: it dropped the atom on up to ten spots of each face (or of one, where they're alike) and put it at 16 random places in the sheet, all within 2.4 Å of the cell's middle, and relaxed 5 ways through, of which 2 had their minima relaxed in DFT. The minima and tops given here were then relaxed in r²SCAN+rVV10, with every atom free and the cell fixed, the tops by a climbing elastic band. The atom was also dropped on any of the usual sites that those lacked in r²SCAN+rVV10 itself. The path is the lowest over all those hops, which may be joined through copies by symmetry. Hops that looked far lower than the highest weren't climbed. No path was tried on which the atom stays behind in place of one of the sheet's, so a lower route may exist.", "lab_check": "The barriers are unchecked, as we found no measured one for a metal's passage through a known opening. Against related measurements, mostly on supported sheets or bulk crystals, r²SCAN+rVV10 missed two of our marks. Taking a top under the free atom's energy plus 0.3 eV as passable, it gave 4 of 5 reported outcomes (3 of them inferred with DFT's help), but not the only one that was blocked, Au at bilayer silica. For K on graphene it gave a binding 46% (0.46 eV) stronger, and a height just over 7% lower, than those on graphite, against marks of 25% and 7%. It met our marks on 6 bond lengths in graphene's holes (1.2% off on average; 4 are EXAFS fits of N-doped carbon powders) and on adatoms' sites and magnetism (5 of 6 right, but not Co's site).", "known_errors": "The search can miss a lower path or minimum. A second one, with other random starts and twice the effort, moved 5 of 58 random cases' barriers by over 0.1 eV: one down by 0.4 eV (53%), and four up by 8 to 14%. Another learned potential led DFT to a barrier over 0.1 eV lower in 2 of 27 (by 4 to 5%), and to such a deeper minimum in 1 of 28 (by 7% of its binding). Cells about twice as large moved 10 barriers by 0.05 eV on average (1.5% of their mean, but 45% of the smallest), and their binding energies by up to 7%, though the cases that depend most on the k-mesh weren't among them. In 4 cases VASP, on the same structures, differed by up to 0.02 eV in the barrier (at most 8%) and up to 0.13 eV in the binding energy (29% of that one).", "definitions": "A minimum counts if the guest has pulled none of the sheet's atoms from its place, or else only where no other was found. A landing is the lowest such one that an atom dropped from that side relaxed into, which can lie within the sheet, or at which the proposed paths stopped at over 2.1 Å from the middle on that side, if the way from there has the same top. A barrier is the path's top over that landing, so it leaves out the energy to get away again afterwards. The binding energy is the free atom's and the empty sheet's, less that of the deepest minimum that counts, which needn't lie on the path. A height is over the sheet's middle plane, as that lies about the atom. The solid metal is bcc Cs.", "empty_sheet": {"cell": "W27S54", "unstrained_lattice_constant_A": 3.17, "faces_are_alike": true, "widest_straight_channel_radius_to_the_nuclei_A": 1.83, "cell_moment_muB": {"r²SCAN+rVV10": 0.0, "HSE06+rVV10": 0.0, "rev-vdW-DF2": 0.0, "RPBE": 0.0}, "highest_filled_and_lowest_empty_level_from_the_upper_vacuum_eV": {"r²SCAN+rVV10": [-5.95, -3.98], "HSE06+rVV10": [-6.19, -3.83]}}, "free_atom_moment_muB": {"r²SCAN+rVV10": 1.0, "HSE06+rVV10": 1.0, "rev-vdW-DF2": 1.0, "RPBE": 1.0}, "energies": {"barrier_from_above_eV": {"r²SCAN+rVV10": 15.33, "HSE06+rVV10": 14.72, "rev-vdW-DF2": 14.74, "RPBE": 15.53}, "binding_energy_eV": {"r²SCAN+rVV10": 1.72, "HSE06+rVV10": 1.67, "rev-vdW-DF2": 1.4, "RPBE": 0.91}, "top_over_the_free_atom_eV": {"r²SCAN+rVV10": 13.63, "HSE06+rVV10": 13.08, "rev-vdW-DF2": 13.36, "RPBE": 14.64}, "top_over_the_deepest_minimum_eV": {"r²SCAN+rVV10": 15.35, "HSE06+rVV10": 14.75, "rev-vdW-DF2": 14.76, "RPBE": 15.55}, "deepest_minimum_over_the_solid_metal_eV": {"r²SCAN+rVV10": -0.94}, "top_over_the_solid_metal_eV": {"r²SCAN+rVV10": 14.41}}, "agreement": {"barrier_from_above": "The 4 functionals span 0.81 eV (5% of r²SCAN+rVV10's value), and agree on the sign.", "binding_energy": "The 4 functionals span 0.81 eV (47% of r²SCAN+rVV10's value), and agree on the sign.", "top_over_the_free_atom": "The 4 functionals span 1.56 eV (11% of r²SCAN+rVV10's value), and agree on the sign."}, "rates": {"about": "log₁₀ of the passages a second of an atom at the upper landing, by Arrhenius's law with an assumed, and not calculated, attempt frequency of 10¹³ per second. It leaves out getting away on the far side, and the atom's leaving by easier ways.", "at_100_C": {"r²SCAN+rVV10": -194.0, "HSE06+rVV10": -185.8, "rev-vdW-DF2": -186.1, "RPBE": -196.7, "spread_in_decades": 10.9}, "at_400_C": {"r²SCAN+rVV10": -101.8, "HSE06+rVV10": -97.2, "rev-vdW-DF2": -97.4, "RPBE": -103.3, "spread_in_decades": 6.1}}, "landing_from_above": {"height_A": 4.42, "nearest_neighbours_A": {"S": [3.41, 3.42, 3.42]}, "guest_hirshfeld_moment_muB": 0.0, "guest_bader_charge_e": 0.91, "largest_move_of_a_sheet_atom_A": 0.02, "cell_moment_muB": {"r²SCAN+rVV10": 1.0, "HSE06+rVV10": 1.0, "rev-vdW-DF2": 1.0, "RPBE": 1.0}, "about_the_moments": "On the finer k-mesh r²SCAN+rVV10 gives the cell 0.56 μB, so these moments, and the splitting of any levels, come partly from the coarser one.", "highest_filled_and_lowest_empty_level_from_the_upper_vacuum_eV": {"r²SCAN+rVV10": [-2.73, -2.67], "HSE06+rVV10": [-2.78, -2.54]}}, "deepest_minimum": {"height_A": -4.41, "nearest_neighbours_A": {"S": [3.41, 3.41, 3.41]}, "guest_hirshfeld_moment_muB": 0.0, "guest_bader_charge_e": 0.91, "largest_move_of_a_sheet_atom_A": 0.02, "cell_moment_muB": {"r²SCAN+rVV10": 1.0, "HSE06+rVV10": 1.0, "rev-vdW-DF2": 1.0, "RPBE": 1.0}, "about_the_moments": "On the finer k-mesh r²SCAN+rVV10 gives the cell 0.56 μB, so these moments, and the splitting of any levels, come partly from the coarser one.", "highest_filled_and_lowest_empty_level_from_the_upper_vacuum_eV": {"r²SCAN+rVV10": [-4.07, -4.01], "HSE06+rVV10": [-4.11, -3.87]}}, "top_of_the_path": {"height_A": 0.0, "nearest_neighbours_A": {"W": [2.43, 2.87, 2.92, 3.32, 3.46], "S": [2.7, 2.7, 3.07, 3.07, 3.11, 3.11, 3.49]}, "guest_hirshfeld_moment_muB": 0.1, "guest_bader_charge_e": 0.55, "sheet_bonds_opened": ["S–W from 2.41 to 4.77 Å", "S–W from 2.41 to 4.77 Å"], "sheet_bonds_made": ["S–W from 3.98 to 2.46 Å", "S–W from 3.98 to 2.46 Å"], "largest_move_of_a_sheet_atom_A": 1.69, "cell_moment_muB": {"r²SCAN+rVV10": 1.0, "HSE06+rVV10": 1.0, "rev-vdW-DF2": 1.0, "RPBE": 1.0}, "highest_filled_and_lowest_empty_level_from_the_upper_vacuum_eV": {"r²SCAN+rVV10": [-5.02, -4.64], "HSE06+rVV10": [-5.33, -4.6]}, "energy_of_bending_the_sheet_alone_eV": 10.98}, "path": {"about": "From above to below, in r²SCAN+rVV10, without the finer mesh. Energies count from the landing from above, and the images' include the smearing's entropy.", "steps": [{"minimum_eV": 0.0, "height_A": 4.42, "nearest_neighbours_A": {"S": [3.41, 3.42, 3.42]}}, {"hop": "climbed", "top_eV": 15.36, "images_height_A": [4.42, 4.26, 3.25, 1.65, 0.0, -1.63, -3.2, -4.26, -4.42], "images_eV": [0.0, 0.09, 6.89, 12.82, 15.36, 12.85, 5.88, 0.1, 0.0], "images_cell_moment_muB": [1.0, 1.0, 1.0, 1.0, 1.0, 1.0, 1.0, 1.0, 1.0]}, {"minimum_eV": 0.0, "height_A": -4.42, "nearest_neighbours_A": {"S": [3.41, 3.42, 3.42]}}], "higher_paths_tops_eV": [16.15]}, "structures": {"about": "Cartesian positions in Å, from r²SCAN+rVV10, of the guest and of 24 of the sheet's atoms about its way.", "cell": [[14.265, 8.236, 0.0], [-14.265, 8.236, 0.0], [0.0, 0.0, 17.0]], "empty": ["W 3.17 1.83 0.00", "W 0.00 1.83 0.00", "S 1.59 0.92 1.56", "S 1.59 0.92 -1.56", "S 0.00 3.66 1.56", "S 0.00 3.66 -1.56", "W -3.17 -3.66 0.00", "S -1.58 -4.58 1.56", "S -1.59 -4.58 -1.56", "W 0.00 -3.66 0.00", "S 1.58 -4.58 1.56", "S 1.58 -4.58 -1.56", "W -1.58 -0.92 0.00", "S 0.00 -1.83 1.56", "S 0.00 -1.83 -1.56", "W 1.59 -0.92 0.00", "S 3.17 -1.83 1.56", "S 3.17 -1.83 -1.56", "W -4.76 -0.92 0.00", "S -3.17 -1.83 1.56", "S -3.17 -1.83 -1.56", "W -3.17 1.83 0.00", "S -1.58 0.92 1.56", "S -1.58 0.92 -1.56"], "landing_from_above": ["Cs 0.00 -0.01 4.42", "W 3.18 1.84 0.00", "W 0.00 1.84 0.00", "S 1.60 0.92 1.55", "S 1.59 0.92 -1.56", "S 0.00 3.66 1.56", "S 0.00 3.66 -1.56", "W -3.17 -3.66 0.00", "S -1.58 -4.58 1.56", "S -1.59 -4.58 -1.56", "W 0.00 -3.68 0.00", "S 1.59 -4.58 1.56", "S 1.59 -4.58 -1.56", "W -1.59 -0.92 0.00", "S 0.00 -1.85 1.54", "S 0.00 -1.84 -1.56", "W 1.59 -0.92 0.00", "S 3.17 -1.83 1.56", "S 3.17 -1.83 -1.56", "W -4.76 -0.91 0.00", "S -3.17 -1.83 1.56", "S -3.17 -1.83 -1.56", "W -3.18 1.84 0.00", "S -1.60 0.92 1.55", "S -1.59 0.92 -1.56"], "deepest_minimum": ["Cs -1.59 -0.92 -4.41", "W 3.17 1.83 0.00", "W 0.01 1.84 0.00", "S 1.59 0.92 1.56", "S 1.59 0.92 -1.56", "S 0.00 3.66 1.56", "S 0.00 3.66 -1.56", "W -3.17 -3.67 0.00", "S -1.58 -4.58 1.56", "S -1.58 -4.58 -1.56", "W 0.00 -3.67 0.00", "S 1.59 -4.58 1.56", "S 1.59 -4.58 -1.56", "W -1.58 -0.92 0.00", "S 0.00 -1.83 1.55", "S 0.02 -1.84 -1.55", "W 1.60 -0.91 0.00", "S 3.17 -1.83 1.56", "S 3.18 -1.83 -1.56", "W -4.77 -0.91 0.00", "S -3.17 -1.83 1.55", "S -3.19 -1.84 -1.55", "W -3.18 1.84 0.00", "S -1.58 0.92 1.55", "S -1.58 0.93 -1.55"], "top_of_the_path": ["Cs -0.99 -1.36 0.00", "W 3.12 1.77 0.00", "W -0.01 1.96 0.00", "S 1.54 0.82 1.52", "S 1.54 0.82 -1.52", "S -0.02 3.76 1.57", "S -0.02 3.76 -1.57", "W -3.32 -3.72 0.00", "S -1.54 -4.46 1.51", "S -1.54 -4.46 -1.51", "W 0.37 -3.89 0.00", "S 1.86 -4.77 1.60", "S 1.86 -4.77 -1.60", "W -3.06 -0.07 0.00", "S 0.76 -2.26 1.85", "S 0.76 -2.26 -1.85", "W 1.93 -1.09 0.00", "S 3.47 -1.95 1.58", "S 3.47 -1.95 -1.58", "W -5.26 -1.15 0.00", "S -3.56 -1.90 1.58", "S -3.56 -1.90 -1.58", "W -3.20 2.37 0.00", "S -1.70 1.24 1.57", "S -1.70 1.24 -1.57"]}, "run_times": ["relaxation with r²SCAN+rVV10 in our DFT code (3 atoms): 5 s on 8 vCPUs (AMD EPYC).", "starting structures, relaxed by the learned potential PET-MAD-S 1.6 (81 atoms): 47 s on 4 vCPUs (AMD EPYC).", "r²SCAN+rVV10 relaxations in our DFT code, with searches for lower electronic states, 7 runs (81 to 82 atoms): 54 to 1,279 s each on 16 vCPUs (AMD EPYC, Intel Xeon).", "a search for resting places and paths, by the learned potential PET-MAD-S 1.6 (82 atoms): 1,004 s on 8 vCPUs (AMD EPYC).", "r²SCAN+rVV10 climbing elastic band in our DFT code, with a search for lower electronic states at its top, 2 runs (82 atoms): 1,274 to 2,335 s each on 16 vCPUs (AMD EPYC, Intel Xeon).", "single points in our DFT code, with searches for lower electronic states, by r²SCAN+rVV10, rev-vdW-DF2, RPBE, 5 runs (1 to 82 atoms): 49 to 1,420 s each on 16 vCPUs (AMD EPYC).", "HSE06+rVV10 single point in our DFT code, started from r²SCAN+rVV10's, with searches for lower electronic states, 5 runs (1 to 82 atoms): 10 to 70 s each on one H200.", "single points in our DFT code, with searches for lower electronic states, by r²SCAN+rVV10 (81 atoms): 134 s on 16 vCPUs (AMD EPYC).", "r²SCAN+rVV10 relaxation of the solid metal in our DFT code (1 atoms): 21 s on 8 vCPUs (AMD EPYC)."]}